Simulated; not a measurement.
{"material": "amorphous SiO₂/largely crystalline HfO₂ with an oxide layer of 50% Sm and 50% Te", "family": "dipole layers between amorphous silica and largely crystalline hafnia", "design": {"dopant": "Sm", "codopant": "Te", "share": 50}, "added_cations_1e14_per_cm2": {"Sm": 3.63, "Te": 3.63}, "method": "Learned potentials made this structure. NEP89 quenched the two films, and PET-MAD relaxed them, and then, with every mass set to 25 u, melted the middle of the stack at 5000 K, held it at 3200 K for 4.5 ps, cooled it to 1400 K in 9 ps and then to 100 K, and relaxed it. r²SCAN in our DFT code at 500 eV (PAW, Γ point, dipole correction) then relaxed it for up to 12 steps, towards 0.12 eV/Å. Atoms tagged 0 stayed where the potentials put them, and those tagged 2 moved as one body. The undoped stacks' and crystalline oxides' values were calculated beforehand in our DFT code, with the same PAW files. A threshold shift is the vacuum step of a blank, which is the same stack with a layer of HfO₂, less this stack's. The learned potential is poor for open 4f shells, so it melted Y in place of Sm, and only the DFT relaxation tells the two apart. There Sm is trivalent, with its 4f electrons held in the core, so their levels are left out of the gap.", "check_against_measurements": "This method missed its check: for six elements, differences between mean shifts were 0.32 V off, where 0.25 was allowed and predicting no change gives 0.44. That supports a large change's direction, and not its size. The other quantities are unchecked. No measured shift was compared for Sm. No measured shift was compared for Te.", "limits": "There is no silicon channel, gate metal or fixed charge, and the layer was put at the interface by hand. The potentials have no explicit long-range electrostatics. PET-MAD's energies favour large dipoles more than r²SCAN's do, so it probably exaggerates differences between layers. The slab's free faces can set its gap. The melt's height is fixed by an assumed volume for each oxide, which the added thickness mostly repeats.", "note": "This is one small glass. Its step scatters from glass to glass by 0.6 to 1.2 V, depending on the layer, so only the mean of many is a prediction. A state's shares are as our DFT code divides it among the atoms, and another division would give other shares.", "caution": "Some of these results are doubtful; see the notes after them.", "zero_of_the_shifts": "The blank only adds HfO₂ to HfO₂, which should shift nothing, yet its vacuum step lies 0.26 ± 0.05 V from that of the stack with no layer, for an unknown cause. So the zero of these shifts is unsure by about that much, and those from the blank were mostly more negative than the measured ones.", "threshold_shift_of_all_cells_V": {"mean": -0.492, "standard_error": 0.078, "cells": 128, "mean_from_the_stack_with_no_layer": -0.228}, "r2SCAN": {"vacuum_step_hafnia_less_silica_eV": -2.741, "slab_gap_eV": 3.184, "highest_filled_state_shares": {"O": 0.95, "Si": 0.03, "Hf": 0.0, "Te": 0.0, "Sm": 0.02}, "lowest_empty_state_shares": {"O": 0.41, "Si": 0.0, "Hf": 0.09, "Te": 0.49, "Sm": 0.01}, "threshold_shift_V": 1.061, "largest_force_left_eV_per_angstrom": 0.06, "dopants": {"Sm": {"effective_coordination_number": 5.72, "oxygen_bond_angstrom": 2.32, "share_of_its_oxygens_on_Si": 0.33, "share_of_its_oxygens_on_Hf": 0.48}, "Te": {"effective_coordination_number": 3.19, "oxygen_bond_angstrom": 1.916, "share_of_its_oxygens_on_Si": 0.08, "share_of_its_oxygens_on_Hf": 0.54}}, "Si_O_Si_bridges": 45, "oxygens_on_one_Si": 6, "O_O_bonds": 0}, "structure_from_the_learned_potentials": {"cell_angstrom": [10.5, 10.5, 30.0], "elements": "O O Si O O Si O Si Si O O O Si O O O O O O O O O O Si O O O O O Si Si O Si Si O O O O Si O O O O Si Si O Si Si Si O O Si Si O Si O O O Si O O O Si O Si O O Si O O O Si O O Hf O O O Hf O Hf O O O O O O Hf O O Hf O O O O O Hf O Hf O Hf O Hf O Hf Hf O Hf Hf Hf O Hf O O Hf O O Hf O Hf O Hf O O O O O O O O Hf Hf O Hf O O O O Hf O Hf O O O O Te Sm O Sm O O O O Te O O Te O O O Sm O Te O O Sm", "tags": "1011100100000111101111000110011001011110001000101000001011010010000110101212212112111221121111211222112222122221212121221122122111121112222112121111111111111111111111", "positions_angstrom": [[5.736, 9.468, 12.039], [4.267, 9.809, 8.877], [3.222, 1.373, 11.947], [9.824, 2.441, 13.852], [0.53, 9.149, 11.49], [1.011, 0.326, 6.83], [6.202, 9.382, 6.957], [9.785, 10.034, 12.051], [4.406, 6.244, 7.298], [1.91, 1.123, 5.728], [3.037, 5.492, 7.689], [6.726, 3.792, 5.269], [10.164, 8.204, 6.717], [1.022, 6.694, 10.261], [9.94, 9.877, 13.675], [8.542, 4.133, 16.05], [6.836, 1.266, 11.045], [7.624, 4.59, 7.687], [2.59, 8.602, 10.118], [6.279, 7.845, 14.137], [2.209, 0.867, 13.062], [2.801, 0.671, 10.519], [8.337, 10.475, 7.947], [10.288, 6.881, 9.258], [7.386, 8.302, 8.996], [1.886, 3.988, 9.438], [8.498, 9.393, 11.282], [5.408, 3.419, 7.551], [9.9, 5.67, 8.252], [1.538, 7.961, 11.113], [5.833, 7.936, 12.521], [10.489, 1.35, 7.535], [3.357, 1.663, 6.255], [2.038, 3.951, 11.054], [8.288, 2.269, 6.615], [8.533, 3.221, 11.648], [0.617, 3.55, 11.722], [4.124, 1.123, 16.968], [7.934, 8.061, 10.522], [9.252, 4.658, 5.765], [2.946, 2.609, 7.536], [0.332, 9.541, 6.104], [2.09, 7.587, 12.612], [2.288, 4.052, 7.864], [7.985, 3.82, 6.297], [8.599, 2.178, 9.251], [7.617, 2.571, 10.492], [4.647, 9.438, 7.336], [2.792, 10.036, 9.413], [0.233, 6.815, 6.082], [1.908, 10.267, 8.054], [6.268, 4.406, 8.54], [8.918, 1.454, 7.854], [4.84, 5.424, 5.933], [9.919, 2.589, 12.263], [10.433, 8.205, 8.331], [2.664, 5.326, 11.634], [6.554, 3.712, 9.958], [7.622, 9.087, 7.61], [9.1, 6.987, 10.328], [4.16, 0.255, 6.483], [5.475, 5.844, 8.507], [6.173, 0.526, 12.357], [4.175, 7.852, 7.089], [10.364, 5.351, 6.72], [8.543, 8.26, 6.558], [1.026, 4.237, 6.863], [3.173, 6.3, 12.794], [6.934, 7.302, 11.531], [4.233, 2.712, 5.339], [9.989, 1.069, 11.606], [5.255, 3.833, 5.954], [8.282, 9.177, 19.499], [6.571, 0.751, 24.671], [6.562, 2.588, 20.545], [6.574, 4.251, 24.681], [1.32, 0.749, 24.671], [5.315, 4.263, 21.071], [2.616, 9.492, 24.302], [8.641, 5.901, 17.996], [6.614, 5.867, 20.68], [9.342, 2.499, 22.912], [4.562, 7.577, 16.644], [5.405, 0.799, 21.066], [2.631, 4.097, 20.39], [9.013, 7.751, 24.723], [6.62, 5.998, 22.719], [4.081, 4.386, 19.001], [2.223, 1.972, 18.468], [6.616, 9.501, 22.714], [1.705, 6.017, 20.57], [2.708, 0.782, 20.631], [2.854, 7.785, 20.736], [2.725, 9.519, 18.588], [6.62, 2.507, 22.717], [10.022, 7.876, 17.252], [9.297, 4.452, 19.556], [1.368, 5.995, 22.719], [2.618, 2.495, 24.305], [6.572, 7.752, 24.672], [6.664, 9.706, 20.562], [7.888, 4.108, 20.959], [7.868, 9.498, 24.298], [4.088, 9.494, 22.912], [10.454, 0.749, 23.198], [7.869, 2.497, 24.302], [7.795, 1.01, 20.223], [7.868, 5.998, 24.304], [2.617, 5.993, 24.307], [10.453, 7.748, 23.198], [3.762, 7.745, 24.729], [4.029, 0.741, 19.05], [3.766, 4.243, 24.731], [4.724, 1.216, 12.524], [5.202, 7.745, 23.201], [0.288, 7.739, 21.045], [4.091, 5.995, 22.918], [9.467, 0.557, 19.167], [1.32, 7.745, 24.674], [10.457, 4.248, 23.202], [10.164, 2.561, 19.23], [1.71, 9.444, 20.643], [9.013, 0.745, 24.722], [9.34, 9.499, 22.906], [0.302, 9.417, 19.186], [3.761, 0.74, 24.725], [1.371, 2.505, 22.718], [0.158, 0.703, 20.99], [0.21, 4.226, 21.105], [5.527, 5.82, 18.972], [1.027, 9.43, 17.208], [5.207, 4.247, 23.205], [8.432, 6.433, 20.342], [1.322, 2.454, 20.497], [5.417, 9.742, 18.985], [4.093, 2.498, 22.918], [1.366, 9.496, 22.715], [9.016, 4.246, 24.725], [5.202, 0.745, 23.199], [5.774, 7.791, 20.927], [9.596, 7.61, 19.243], [1.324, 4.248, 24.68], [0.568, 5.295, 16.389], [9.341, 5.998, 22.915], [0.307, 5.888, 19.205], [7.002, 3.381, 16.854], [8.862, 0.934, 14.941], [1.691, 0.386, 15.978], [4.32, 7.782, 18.972], [3.162, 2.923, 11.539], [2.893, 6.109, 18.743], [4.558, 6.988, 12.342], [3.137, 5.763, 14.274], [2.599, 2.139, 16.54], [3.968, 9.297, 14.411], [9.828, 0.241, 17.222], [5.369, 8.888, 15.503], [5.054, 2.532, 19.118], [7.132, 0.595, 13.649], [1.719, 8.157, 15.872], [1.816, 9.555, 14.034], [7.422, 1.621, 16.544], [9.41, 6.099, 16.259], [3.511, 4.029, 17.124], [7.595, 3.391, 18.681], [2.615, 6.114, 16.277]]}, "structure_after_r2SCAN": {"cell_angstrom": [10.5, 10.5, 30.0], "elements": "O O Si O O Si O Si Si O O O Si O O O O O O O O O O Si O O O O O Si Si O Si Si O O O O Si O O O O Si Si O Si Si Si O O Si Si O Si O O O Si O O O Si O Si O O Si O O O Si O O Hf O O O Hf O Hf O O O O O O Hf O O Hf O O O O O Hf O Hf O Hf O Hf O Hf Hf O Hf Hf Hf O Hf O O Hf O O Hf O Hf O Hf O O O O O O O O Hf Hf O Hf O O O O Hf O Hf O O O O Te Sm O Sm O O O O Te O O Te O O O Sm O Te O O Sm", "tags": "1011100100000111101111000110011001011110001000101000001011010010000110101212212112111221121111211222112222122221212121221122122111121112222112121111111111111111111111", "positions_angstrom": [[5.619, 9.46, 11.927], [4.267, 9.809, 8.877], [3.143, 1.443, 11.915], [9.83, 2.554, 13.821], [0.456, 9.174, 11.578], [1.011, 0.326, 6.83], [6.202, 9.382, 6.957], [9.646, 10.074, 12.017], [4.406, 6.244, 7.298], [1.91, 1.123, 5.728], [3.037, 5.492, 7.689], [6.726, 3.792, 5.269], [10.164, 8.204, 6.717], [1.032, 6.752, 10.24], [9.682, 9.924, 13.632], [7.97, 3.959, 15.843], [6.745, 1.246, 10.918], [7.624, 4.59, 7.687], [2.563, 8.708, 10.197], [6.094, 7.876, 14.099], [2.116, 1.016, 13.055], [2.745, 0.76, 10.476], [8.337, 10.475, 7.947], [10.288, 6.881, 9.258], [7.386, 8.302, 8.996], [1.832, 3.981, 9.41], [8.423, 9.426, 11.193], [5.408, 3.419, 7.551], [9.9, 5.67, 8.252], [1.483, 8.019, 11.112], [5.755, 7.95, 12.458], [10.489, 1.35, 7.535], [3.357, 1.663, 6.255], [1.976, 3.973, 11.011], [8.288, 2.269, 6.615], [8.444, 3.197, 11.654], [0.542, 3.583, 11.647], [3.38, 1.086, 16.786], [7.912, 8.042, 10.504], [9.252, 4.658, 5.765], [2.946, 2.609, 7.536], [0.332, 9.541, 6.104], [2.027, 7.578, 12.592], [2.288, 4.052, 7.864], [7.985, 3.82, 6.297], [8.599, 2.178, 9.251], [7.574, 2.557, 10.455], [4.647, 9.438, 7.336], [2.795, 10.089, 9.405], [0.233, 6.815, 6.082], [1.908, 10.267, 8.054], [6.268, 4.406, 8.54], [8.918, 1.454, 7.854], [4.84, 5.424, 5.933], [9.869, 2.624, 12.23], [10.433, 8.205, 8.331], [2.596, 5.36, 11.541], [6.532, 3.723, 9.96], [7.622, 9.087, 7.61], [9.107, 6.992, 10.346], [4.16, 0.255, 6.483], [5.475, 5.844, 8.507], [6.063, 0.519, 12.219], [4.175, 7.852, 7.089], [10.364, 5.351, 6.72], [8.543, 8.26, 6.558], [1.026, 4.237, 6.863], [3.123, 6.305, 12.701], [6.929, 7.311, 11.555], [4.233, 2.712, 5.339], [9.927, 1.097, 11.583], [5.255, 3.833, 5.954], [7.513, 9.11, 19.257], [5.754, 0.696, 24.433], [5.797, 2.532, 20.312], [5.757, 4.195, 24.443], [0.503, 0.694, 24.434], [4.526, 4.205, 20.844], [1.798, 9.436, 24.065], [7.936, 5.828, 17.65], [5.85, 5.804, 20.449], [8.524, 2.444, 22.674], [4.191, 7.536, 16.455], [4.614, 0.747, 20.842], [1.839, 4.044, 20.231], [8.196, 7.696, 24.486], [5.802, 5.942, 22.482], [3.318, 4.312, 18.85], [1.49, 2.003, 18.266], [5.799, 9.446, 22.476], [0.902, 5.962, 20.34], [1.909, 0.741, 20.43], [2.038, 7.726, 20.525], [1.964, 9.512, 18.41], [5.803, 2.452, 22.48], [9.345, 7.803, 16.933], [8.508, 4.387, 19.294], [0.551, 5.94, 22.482], [1.801, 2.44, 24.067], [5.755, 7.697, 24.435], [5.904, 9.667, 20.328], [7.105, 4.059, 20.723], [7.05, 9.442, 24.06], [3.271, 9.438, 22.674], [9.637, 0.694, 22.96], [7.051, 2.442, 24.064], [7.022, 0.949, 20.027], [7.051, 5.942, 24.067], [1.8, 5.937, 24.069], [9.636, 7.692, 22.961], [2.944, 7.69, 24.492], [3.262, 0.709, 18.858], [2.949, 4.188, 24.494], [4.644, 1.231, 12.447], [4.385, 7.69, 22.964], [-0.538, 7.668, 20.798], [3.273, 5.94, 22.681], [8.695, 0.473, 18.98], [0.503, 7.689, 24.437], [9.64, 4.193, 22.964], [9.395, 2.495, 19.007], [0.919, 9.39, 20.42], [8.195, 0.69, 24.485], [8.522, 9.444, 22.668], [-0.462, 9.32, 18.947], [2.943, 0.684, 24.487], [0.553, 2.45, 22.48], [-0.634, 0.628, 20.76], [-0.603, 4.185, 20.867], [4.785, 5.705, 18.75], [0.335, 9.38, 16.997], [4.39, 4.192, 22.968], [7.645, 6.348, 19.999], [0.544, 2.413, 20.262], [4.693, 9.758, 18.754], [3.276, 2.442, 22.68], [0.549, 9.441, 22.478], [8.199, 4.191, 24.487], [4.385, 0.69, 22.962], [5.011, 7.738, 20.684], [8.827, 7.534, 18.924], [0.506, 4.192, 24.442], [-0.067, 5.268, 16.047], [8.523, 5.943, 22.678], [-0.459, 5.819, 18.943], [6.327, 3.324, 16.559], [8.618, 1.099, 14.896], [0.936, 0.413, 15.836], [3.6, 7.741, 18.72], [3.118, 2.996, 11.543], [2.138, 6.005, 18.547], [4.495, 6.994, 12.234], [3.084, 5.708, 14.16], [1.914, 2.153, 16.339], [3.775, 9.349, 14.353], [9.127, 0.194, 17.071], [5.118, 8.861, 15.456], [4.301, 2.48, 18.916], [7.006, 0.602, 13.5], [1.269, 8.163, 15.775], [1.564, 9.61, 13.911], [6.735, 1.572, 16.312], [8.751, 5.99, 15.93], [2.883, 3.936, 16.93], [6.833, 3.333, 18.417], [2.07, 6.047, 16.024]]}, "notes_on_the_results": {"known_limit": "Where our DFT code holds a lanthanide's 4f shell in the core, it uses pslibrary's PAW files with an added f projector. That projector was set by agreement with VASP, so a repeat in VASP isn't wholly independent. "}, "run_times": ["melt and quench of 2 cells with the learned potential PET-MAD, 64 runs (166 atoms): 2,149 to 7,914 s each on 4 vCPUs (AMD EPYC, Intel Xeon).", "r²SCAN relaxation in our DFT code, 128 runs (166 atoms): 129 to 959 s each on 16 vCPUs (AMD EPYC, Intel Xeon).", "HSE06 single point in our DFT code, 4 runs (166 atoms): 522 to 1,186 s each on 16 vCPUs (AMD EPYC, Intel Xeon)."]}